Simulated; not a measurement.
{"formula": "Sr2PtTiO6", "space_group": "P2_1/c", "property": "electric field gradients and quadrupole couplings", "method": {"name": "r²SCAN", "program": "dft", "known_error": "In our tests on 74 crystals, 83 quadrupole couplings of various elements lay typically 10% from the measured ones, and within 25% four times in five, though small ones can be far off."}, "notes": ["The gradients are for atoms at rest. Vzz is the tensor's principal value of largest size. A coupling is the size of eQVzz/h, for the isotope's tabulated quadrupole moment Q (Stone, IAEA, INDC(NDS)-0833, 2021). A site's number counts its element's sites in the structure's order.", "Spin–orbit coupling is left out, which can move the gradients at and beside Pt. In our tests it moved some heavy elements' by next to nothing, and Bi's in Bi₂Se₃ by over half.", "The remaining notes are on the crystal's structure and ground state.", "In our tests on compounds of Rh, Ir, Pd, Pt or Au with oxygen or a halogen, the gap in r²SCAN was typically 30 to 50% narrower than HSE06's, which may itself be too wide.", "With spin–orbit coupling a gap in r²SCAN is usually too narrow, so it needn't be nearer the real one than the gap without."], "structure": {"cell": {"a": 5.576, "b": 5.534, "c": 9.616, "beta": 125.42}, "sites": [["Sr", "4e", 0.2515, 0.0105, 0.7497], ["Pt", "2a", 0, 0, 0], ["Ti", "2d", 0.5, 0, 0.5], ["O", "4e", 0.2074, 0.0019, 0.2536], ["O", "4e", 0.2614, 0.7305, 0.024], ["O", "4e", 0.2941, 0.2365, 0.0241]], "relaxed_in": "r²SCAN", "starting_structure": "a guess, made by putting other elements into another crystal's structure, and relaxing or resizing it with learned potentials"}, "values": {"sites": {"Sr": {"Vzz_1e21_V_per_m2": -2.88, "asymmetry": 0.45, "isotope": "87Sr", "quadrupole_coupling_size_MHz": 21.3, "highest_NQR_line_MHz": 3.49}, "Pt": {"Vzz_1e21_V_per_m2": null}, "Ti": {"Vzz_1e21_V_per_m2": 0.22, "asymmetry": 0.48, "Vzz_axis": "along b", "isotope": "49Ti", "quadrupole_coupling_size_MHz": 1.33, "highest_NQR_line_MHz": 0.279}, "O1": {"Vzz_1e21_V_per_m2": 12.1, "asymmetry": 0.06, "isotope": "17O", "quadrupole_coupling_size_MHz": 7.48, "highest_NQR_line_MHz": 2.24}, "O2": {"Vzz_1e21_V_per_m2": 12.1, "asymmetry": 0.04, "isotope": "17O", "quadrupole_coupling_size_MHz": 7.49, "highest_NQR_line_MHz": 2.25}, "O3": {"Vzz_1e21_V_per_m2": 12.1, "asymmetry": 0.04, "isotope": "17O", "quadrupole_coupling_size_MHz": 7.5, "highest_NQR_line_MHz": 2.25}}}, "ground_state": {"method": "r²SCAN", "program": "dft", "energy_above_hull_meV_per_atom": 0, "magnetic_order": "none"}, "notes_on_the_results": {"notes": ["In 10²¹ V/m², Vzz comes out as −0.29 (asymmetry 0.70) at Pt. That isn't given as a value, since it's what is left of large parts that cancel, on which our codes have disagreed."]}, "run_times": {"this_property": ["r²SCAN single point with electric field gradients (20 atoms, 150 k-points): 10 s on 16 vCPUs (AMD EPYC)."]}}